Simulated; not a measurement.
{"property": "formation energy and charge levels of a defect in a 2D semiconductor or insulator", "host": "monolayer ZrS₂ (1T)", "formula": "ZrS2", "defect": "an adatom of Cu", "symbol": "Cu_ad", "series": ["Adatoms on monolayer ZrS₂, with what is put in changing", "Monolayers with Cu as an adatom, with the host changing"], "method": "Plane-wave PAW DFT in our DFT code, on a free-standing monolayer that repeats only in its plane, with no symmetry and no vibrations. r²SCAN+rVV10 made 87 rough relaxations in a cell of 36 sites at one k-point, from different sites, remade bonds, random moves and net spins, and from the lowest neutral shapes among 120 relaxations in a learned potential. The search had no starts from the learned potential PET-MAD. In 3,051 other cases its starts gave a neutral form over 0.1 eV (4% of a typical gap) below the other first starts' in 1.0%, and such a form of another defect in 2.4%. That test covered only neutral states. r²SCAN+rVV10 relaxed the lowest few at each charge in the main cell of 108 sites at Γ, and HSE06, which has no dispersion here, relaxed the lowest few of those, and each charge's shape at the next. r²SCAN+rVV10 also tried HSE06's lowest. rev-vdW-DF2 relaxed only r²SCAN+rVV10's lowest, or failing that HSE06's. Each of these three functionals has its own lattice, which is held. Forces were brought under 0.025 eV/Å. The charges from −2 to +2 were tried. The screened hybrid is a single point on HSE06's structure. It is r²SCAN with a share of exact exchange that follows the sheet's calculated screening, from 9% at short range to 100% at long range. Spin–orbit coupling is only in the values that name it, which are single points with any moment along the normal. Each listed charge's lowest state in the main cell was tested by our DFT code's search for lower electronic states. A charged cell is corrected to a lone defect by our own form of the dielectric-slab correction (after Komsa and others, Phys. Rev. X 4, 031044), with r²SCAN+rVV10's static polarisabilities and the far atoms' potentials.", "lab_check_and_known_error": "This kind missed its lab check for levels, sites and ionisation energies, and passed it for the type of doping. The levels were measured by tunnelling in Mo and W dichalcogenides on substrates, while these sheets are free, and are themselves uncertain by 0.1 to 0.35 eV. With spin–orbit shifts added, HSE06's one-electron levels missed 21 measured depths by 0.30 eV on average (14% of the gap, against a mark of 10%), mostly by being shallower, and ordered 87% of clearly different pairs rightly. Its charge transition levels missed 12 by 0.29 eV (15%), the screened hybrid's by 0.27 (14%), and both ordered only 55% rightly. HSE06 had the measured type of doping in 24 of 26 cases, and the site, shape or spin in 10 of 14, some of them measured on thicker crystals, and two hosts' ionisation energies missed by 3% on average. Before doubtful measurements were set aside those were 25 of 29, 10 of 15 and, for three hosts, 6%. No formation energy was checked against a measurement. In r²SCAN+rVV10, and mostly in Mo and W dichalcogenides, a cell about twice as large moved formation energies and levels by 0.02 eV on average (under 1% of the mean energy or gap), though a shallow carrier's can move by 0.2. In that functional VASP repeated 49 formation energies to 0.02 eV on average (0.7% of their mean size), and 99 levels to under 0.01 eV (0.3% of the gap). In 59 cases from across this kind, a search with three times the starts found an HSE06 state that was over 0.1 eV lower (4% of a typical gap) at 10 of 195 charges, by up to 0.85 eV, though at none in a Mo or W dichalcogenide.", "definitions": "A defect counts as named while its guests stay near their sites and no other atom leaves its own by most of a bond. Other defects of the same atoms, such as swaps, weren't searched in full. Charge transition levels are thermodynamic, between the lowest shapes and spins found at each charge, and include the weakly screened energy of charging a sheet in vacuum. Of the band gaps, only the screened hybrid's and G₀W₀'s have that energy too, so a level just beyond another method's edge (a negative depth) can be inside a free sheet's gap. The screened hybrid's depths can be a few tenths of an eV too large, as its gap is mostly wider than G₀W₀'s and lacks spin–orbit coupling. A substrate or a dielectric would narrow the gap, and make donors and acceptors shallower. A carrier spreads over the cell if its mean weight on the outer half of the atoms is over 60% of that on all. A charge that is only such a carrier isn't counted, and a method that doesn't hold a charge has no value for its levels. A defect that is positive at mid-gap acts as a donor, and one that is negative as an acceptor, while a neutral one may still be a deep trap. There two charges are given where a level lies within 0.1 eV, and a neutral defect's spread carrier counts as given up. The screening length is 2π times the in-plane polarisability. One-electron levels are Kohn–Sham eigenvalues above that method's valence band, aligned by the far atoms with no charge correction. They're among the ten bands on either side of the last filled one, less those that spread over the cell. Without spin or spin–orbit coupling each holds two electrons. HSE06's solid reservoirs have r²SCAN+rVV10's cells, which are scaled to its own minimum unless they hold layers, chains or molecules. In a limit that is rich in one of the host's elements, the monolayer sets the other's, and no further compound is considered. A method in which the monolayer is unstable against its elements has no such limits. Heights count from the bent sheet, and nearest atoms are in Å from the defect's middle, with z along the normal. Moments are Hirshfeld's. A small v is a vacancy.", "notes": ["At the charge +2, HSE06 didn't hold a further hole at the defect.", "At the charge -1, HSE06 didn't hold a further electron at the defect.", "At the charge -2, r²SCAN+rVV10 didn't hold a further electron at the defect."], "host_values": {"lattice_constants_Å": {"HSE06": [3.678], "r²SCAN+rVV10": [3.678], "rev-vdW-DF2": [3.664]}, "bonds_in_HSE06_Å": {"Zr–S": [2.56]}, "band_gap_eV": {"HSE06": 2.05, "screened hybrid": 2.86, "r²SCAN+rVV10": 1.54, "rev-vdW-DF2": 1.14, "r²SCAN+rVV10 with spin–orbit coupling": 1.49, "G₀W₀ from r²SCAN, on HSE06's structure": 2.77}, "valence_band_from_the_vacuum_eV": {"HSE06": -7.11, "screened hybrid": -7.51, "r²SCAN+rVV10": -6.8, "rev-vdW-DF2": -6.59, "r²SCAN+rVV10 with spin–orbit coupling": -6.76}, "static_screening_length_in_r²SCAN+rVV10_Å": 122.3, "carriers_trapped_by_the_perfect_sheet": {"about": "In the same cells and methods, the sheet with no defect was searched for a pair of holes or of electrons that traps itself, from joined atoms and broken bonds, and in HSE06 for a single carrier, from a few distortions. A positive depth means that they are lower trapped than in the band, and a negative one that the state is metastable. No barrier to trapping was calculated, and none of this was checked against a measurement.", "states": [{"carriers": "two holes", "structure_in_HSE06": "Of the host's atoms, these have drawn together: S–S from 3.68 to 2.08 Å. Of the host's atoms, these have drawn apart: S–Zr from 2.56 to 3.67 Å (×2). The sheet bends by 0.3 Å across the cell.", "transition": "(+2/0)", "above_the_valence_band_eV": {"HSE06": -0.04, "screened hybrid": 0.24, "r²SCAN+rVV10": -0.44}}]}, "formation_energy_eV_per_formula_unit": {"HSE06": -5.29, "r²SCAN+rVV10": -5.19, "rev-vdW-DF2": -4.7}}, "formation_energy_when_neutral_eV": {"caution": "Some of these results are doubtful; see the notes after them.", "from fcc Cu": {"HSE06": 0.75, "r²SCAN+rVV10": 0.85, "rev-vdW-DF2": 0.68}, "notes_on_the_results": {"caution": ["A carrier spreads over the cell, so this value depends on the cell's size. In r²SCAN+rVV10 it moves by +0.07 eV from Γ to the zone's boundary."]}}, "energy_released_as_the_free_neutral_atom_joins_the_sheet_eV": {"HSE06": 2.33, "r²SCAN+rVV10": 3.29, "rev-vdW-DF2": 2.92}, "charge_with_the_Fermi_level_at_mid_gap": {"HSE06": "+1", "screened hybrid": "+1", "r²SCAN+rVV10": "+1", "rev-vdW-DF2": "+1"}, "charges_stable_within_the_gap": {"HSE06": [1, 0], "screened hybrid": [1, 0]}, "charge_transition_levels": [{"transition": "(+1/0)", "caution": "Some of these results are doubtful; see the notes after them.", "from_the_vacuum_eV": {"HSE06": -5.32, "screened hybrid": -5.33, "r²SCAN+rVV10": -5.49, "rev-vdW-DF2": -5.67, "r²SCAN+rVV10 with spin–orbit coupling": -5.49}, "above_the_valence_band_eV": {"HSE06": 1.79, "screened hybrid": 2.17, "r²SCAN+rVV10": 1.31, "rev-vdW-DF2": 0.92, "r²SCAN+rVV10 with spin–orbit coupling": 1.27}, "below_the_conduction_band_eV": {"HSE06": 0.26, "screened hybrid": 0.68, "r²SCAN+rVV10": 0.23, "rev-vdW-DF2": 0.22, "r²SCAN+rVV10 with spin–orbit coupling": 0.23}, "notes_on_the_results": {"caution": ["A carrier spreads over the cell, so this is a shallow, band-like level whose depth is mostly set by the cell's size, above all in the screened hybrid. In r²SCAN+rVV10 it moves by +0.06 eV from Γ to the zone's boundary."]}}], "agreement_of_the_methods": "HSE06, r²SCAN+rVV10 and rev-vdW-DF2 agree on the sign of the formation energy from the elements, and span 0.17 eV, or 20% of the largest. HSE06, screened hybrid, r²SCAN+rVV10 and rev-vdW-DF2 agree on its charge at mid-gap. From the vacuum, the 4 functionals' (+1/0) levels span 0.35 eV, or 17% of HSE06's gap.", "states": [{"charge": 1, "method": "HSE06", "net_spin_μB": 0, "structure": "One Cu lies 0.62 Å beyond the sheet's outer plane of atoms, in line with a site of S on the sheet's far side along the normal, with 3 S at 2.24 Å and 3 Zr at 3.02 Å.", "Bader_charges_e": ["Cu +0.50"], "one_electron_levels_in_the_gap_eV": {"HSE06": [], "r²SCAN+rVV10 with spin–orbit coupling": []}, "charge_correction_eV": 0.48, "nearest_atoms": ["Cu 0.00 0.00 2.03", "S 1.87 1.08 1.46", "S 0.00 -2.16 1.46", "S -1.87 1.08 1.45", "Zr 1.88 -1.09 -0.06", "Zr 0.00 2.17 -0.07", "Zr -1.88 -1.09 -0.07", "S 0.01 0.00 -1.43"]}, {"charge": 0, "method": "HSE06", "net_spin_μB": 1, "structure": "One Cu lies 0.57 Å beyond the sheet's outer plane of atoms, in line with a site of S on the sheet's far side along the normal, with 3 S at 2.23 Å and 3 Zr at 2.98 Å.", "largest_moments_μB": ["Zr 0.05", "Zr 0.05", "Zr 0.05"], "Bader_charges_e": ["Cu +0.47"], "electrons_spread_over_the_cell": 1, "one_electron_levels_in_the_gap_eV": {"HSE06": [], "r²SCAN+rVV10 with spin–orbit coupling": []}, "nearest_atoms": ["Cu 0.00 0.00 2.01", "S 1.88 1.09 1.49", "S 0.00 -2.17 1.49", "S -1.88 1.09 1.49", "Zr 1.87 -1.08 -0.04", "Zr 0.00 2.16 -0.04", "Zr -1.87 -1.08 -0.04", "S 0.00 0.00 -1.43"]}], "lowest_neutral_shapes_of_the_search": [{"method": "r²SCAN+rVV10, roughly, in the small cell", "above_the_lowest_eV": 0.0, "net_spin_μB": 1, "structure": "One Cu lies 0.45 Å beyond the sheet's outer plane of atoms, in line with a site of S on the sheet's far side along the normal, with 3 S at 2.20 Å and 3 Zr at 2.90 (×2) and 2.92 Å."}, {"method": "r²SCAN+rVV10, roughly, in the small cell", "above_the_lowest_eV": 0.41, "net_spin_μB": 1, "structure": "One Cu lies 0.86 Å beyond the sheet's outer plane of atoms, in line with a site of Zr along the normal, with 3 S at 2.24 Å and 1 Zr at 2.65 Å."}], "run_times": ["r²SCAN+rVV10 single point in our DFT code (36 atoms): 11 s on 4 vCPUs (AMD EPYC).", "r²SCAN+rVV10 rough relaxations of the search, up to eight in turn, in our DFT code, 15 runs (37 atoms): 76 to 1,281 s each on 4 vCPUs (AMD EPYC 9755).", "relaxations with a learned potential, and not DFT (37 atoms): 2 s on one shared H100.", "r²SCAN+rVV10 single point in our DFT code, 4 runs (108 to 109 atoms): 29 to 135 s each on 16 vCPUs (AMD EPYC, AMD EPYC 9755).", "r²SCAN+rVV10 relaxation in our DFT code, 9 runs (109 atoms): 102 to 323 s each on 16 vCPUs (AMD EPYC 9755, Intel Xeon 6975P-C).", "HSE06 single point in our DFT code (108 atoms): 15 s on one H200.", "HSE06 relaxation in our DFT code, 5 runs (109 atoms): 14 to 30 s each on one H100.", "HSE06 search for a lower electronic state in our DFT code, 2 runs (109 atoms): 40 s each on one H100.", "r²SCAN+rVV10 search for a lower electronic state in our DFT code, 2 runs (109 atoms): 339 to 363 s each on 16 vCPUs (AMD EPYC 9755).", "screened hybrid single point in our DFT code (108 atoms): 24 s on one H100.", "screened hybrid single point with a search for a lower electronic state in our DFT code, 2 runs (109 atoms): 42 to 102 s each on one H100.", "rev-vdW-DF2 single point in our DFT code (108 atoms): 21 s on 16 vCPUs (AMD EPYC).", "rev-vdW-DF2 relaxation with a search for a lower electronic state in our DFT code, 2 runs (109 atoms): 135 to 293 s each on 16 vCPUs (AMD EPYC 9755).", "r²SCAN+rVV10 spin–orbit single point in our DFT code (108 atoms): 16 s on one H200.", "r²SCAN+rVV10 spin–orbit single point with a search for a lower electronic state in our DFT code, 2 runs (109 atoms): 19 to 35 s each on one H100."]}